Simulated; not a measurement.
{"formula": "Ca6VO8", "space_group": "I4/mmm", "property": "electric field gradients and quadrupole couplings", "method": {"name": "r²SCAN+U (U = 1 eV on V)", "program": "dft", "known_error": "In our tests on 74 crystals, none a known magnet or with a U, 83 quadrupole couplings lay typically 10% from the measured ones, but small ones can be far off, and in four salts with nearly degenerate d orbitals Fe's Mössbauer splittings were mostly 1.6 to 3 times too large."}, "notes": ["The gradients are for atoms at rest. Vzz is the tensor's principal value of largest size. A coupling is the size of eQVzz/h, for the isotope's tabulated quadrupole moment Q (Stone, IAEA, INDC(NDS)-0833, 2021). A site's number counts its element's sites in the structure's order.", "The remaining notes are on the crystal's structure and ground state.", "r²SCAN+U can choose the wrong magnetic order, or give one to a crystal that really has none.", "A U can give moments to a compound with one d electron that really has none, as it does the metal SrVO₃, and VO₂, whose ions really pair.", "With a U, an order of the d orbitals can distort a crystal far more than it really does."], "caution": "The crystal's structure or ground state is in some doubt; see the notes after the results.", "structure": {"cell": {"a": 6.633, "c": 9.419}, "sites": [["Ca", "4c", 0, 0.5, 0], ["Ca", "8f", 0.25, 0.25, 0.25], ["V", "2a", 0, 0, 0], ["O", "4d", 0, 0.5, 0.25], ["O", "4e", 0, 0, 0.2148], ["O", "8h", 0.2104, 0.2104, 0]], "relaxed_in": "r²SCAN+U (U = 1 eV on V)", "starting_structure": "a calculated one from the Alexandria database"}, "values": {"sites": {"Ca1": {"Vzz_1e21_V_per_m2": 3.5, "asymmetry": 0.34, "isotope": "43Ca", "quadrupole_coupling_size_MHz": 3.45, "highest_NQR_line_MHz": 0.731}, "Ca2": {"Vzz_1e21_V_per_m2": 3.42, "asymmetry": 0.51, "isotope": "43Ca", "quadrupole_coupling_size_MHz": 3.37, "highest_NQR_line_MHz": 0.703}, "V": {"Vzz_1e21_V_per_m2": 10.1, "asymmetry": 0.28, "isotope": "51V", "quadrupole_coupling_size_MHz": 12.7, "highest_NQR_line_MHz": 2.71}, "O1": {"Vzz_1e21_V_per_m2": 0.27, "asymmetry": 0.59, "Vzz_axis": "along c (towards a neighbouring Ca)", "isotope": "17O", "quadrupole_coupling_size_MHz": 0.169, "highest_NQR_line_MHz": 0.048}, "O2": {"Vzz_1e21_V_per_m2": 3.87, "asymmetry": 0.68, "Vzz_axis": "along c (towards a neighbouring V)", "isotope": "17O", "quadrupole_coupling_size_MHz": 2.39, "highest_NQR_line_MHz": 0.667}, "O3": {"Vzz_1e21_V_per_m2": 3.1, "asymmetry": 0.36, "Vzz_axis": "at right angles to c (towards a neighbouring V)", "isotope": "17O", "quadrupole_coupling_size_MHz": 1.92, "highest_NQR_line_MHz": 0.562}}}, "ground_state": {"method": "r²SCAN+U", "program": "dft", "energy_above_hull_meV_per_atom": 27, "magnetic_order": "ferromagnetic", "kind_of_order_is_decided_in_this_method": false}, "notes_on_the_results": {"notes": ["By Löwdin's projections, O1's p orbital along the axis of Vzz holds 1.69 electrons, and the two across it 1.69 each on average; O2's p orbital along the axis of Vzz holds 1.63 electrons, and the two across it 1.71 each on average; O3's p orbital along the axis of Vzz holds 1.63 electrons, and the two across it 1.70 each on average. These counts move charge from anions to cations, so they compare only between sites with like neighbours, and to about 0.03 electron. So small an imbalance says little about the gradient.", "The gradients are those of the magnetic state, whose order, uneven filling of the orbitals or slight distortion can give a site a gradient or an asymmetry that the structure's symmetry forbids. Where it makes a site's atoms differ, the largest is given. Vzz runs from +3.31 to +3.50 at Ca1. An NQR line leaves out the hyperfine field of that order, which would split it.", "The remaining notes are on the crystal's structure and ground state.", "The crystal's structure is within 0.1 Å of space group Fm-3m.", "The crystal's relaxation began in space group Fm-3m with 15 atoms in the primitive cell, and didn't keep that symmetry.", "The magnetic order is undecided, since the lowest states are too close to rank with confidence.", "The gap depends on the order: in r²SCAN+U and on the same k-points, another state, with opposed spins and no net moment, has a gap that is 0.16 eV wider.", "The electrons with a U may settle in several states, and this is the lowest that a search found in this cell."]}, "run_times": {"this_property": ["r²SCAN+U single point with electric field gradients (15 atoms, 6×6×6 k-mesh, spin-polarised): 14 s on 16 vCPUs (AMD EPYC).", "r²SCAN+U single point (15 atoms, 6×6×6 k-mesh, spin-polarised): 42 s on 16 vCPUs (Intel Xeon).", "Together these used 15 vCPU-minutes."]}}